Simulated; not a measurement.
{"formula": "Cu2HgO4", "space_group": "I4_1/amd", "property": "magnetic ground state among collinear orders", "method": {"name": "r²SCAN", "program": "dft", "known_error": "On insulators without a U in our tests, it told rightly whether a magnet has a net moment or is an antiferromagnet in 124 of 135, missed measured ordered moments by 0.4 μB on average, and gave an order to 9 of 22 that really have none. Its competing phases and elements may have used one too. Put on one zero, their energies agreed within 0.13 meV per atom in nine of ten, but about one magnetic run in fifty ended in another state."}, "notes": ["The values leave out spin–orbit coupling.", "r²SCAN binds monovalent Cu in oxides too weakly against divalent Cu and the metal, by about 0.1 eV for each Cu atom in our test against measurement. So it makes Cu₂O unstable against CuO and Cu, though the real one is stable.", "In our tests on oxides and fluorides of Cu or Ag that is beyond divalent, the gap in r²SCAN was typically 45 to 65% narrower than HSE06's, which may itself be too wide."], "values": {"magnetic_order": "none", "kind_of_order_is_decided_in_this_method": true, "net_moment_μB_per_formula_unit": 0.0}, "structure": {"origin_choice": 2, "cell": {"a": 5.452, "c": 11.724}, "sites": [["Cu", "8c", 0, 0, 0], ["Hg", "4b", 0, 0.25, 0.375], ["O", "16h", 0, 0.0283, 0.7651]], "relaxed_in": "r²SCAN", "starting_structure": "a guess, made by putting other elements into another crystal's structure, and relaxing or resizing it with learned potentials"}, "ground_state": {"method": "r²SCAN", "program": "dft", "energy_above_hull_meV_per_atom": 40}, "notes_on_the_results": {"notes": ["Another structure of this formula, one built by analogy with a form of Cu₂CdO₄, in space group I4_1/a, lies 40 meV per atom below the crystal.", "No lower state came from starting with parallel or opposed spins."]}}